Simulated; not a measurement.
{"material": "amorphous SiO₂/largely crystalline HfO₂ with an oxide layer of 75% Cs and 25% Ga", "family": "dipole layers between amorphous silica and largely crystalline hafnia", "design": {"dopant": "Ga", "codopant": "Cs", "share": 75}, "added_cations_1e14_per_cm2": {"Cs": 5.44, "Ga": 1.81}, "method": "Learned potentials made this structure. NEP89 quenched the two films, and PET-MAD relaxed them, and then, with every mass set to 25 u, melted the middle of the stack at 5000 K, held it at 3200 K for 4.5 ps, cooled it to 1400 K in 9 ps and then to 100 K, and relaxed it. r²SCAN at 500 eV (PAW, Γ point, dipole correction) then relaxed it for up to 12 steps, towards 0.12 eV/Å. Atoms tagged 0 stayed where the potentials put them, and those tagged 2 moved as one body. The undoped stacks' and crystalline oxides' values were calculated beforehand in the DFT code, with the same PAW files. A threshold shift is the vacuum step of a blank, which is the same stack with a layer of HfO₂, less this stack's.", "check_against_measurements": "This method missed its check: for six elements, differences between mean shifts were 0.32 V off, where 0.25 was allowed and predicting no change gives 0.44. That supports a large change's direction, and not its size. The other quantities are unchecked. No measured shift was compared for Cs. No measured shift was compared for Ga.", "limits": "There is no silicon channel, gate metal or fixed charge, and the layer was put at the interface by hand. The potentials have no explicit long-range electrostatics. PET-MAD's energies favour large dipoles more than r²SCAN's do, so it probably exaggerates differences between layers. The slab's free faces can set its gap. The melt's height is fixed by an assumed volume for each oxide, which the added thickness mostly repeats.", "note": "This is one small glass. Its step scatters from glass to glass by 0.6 to 1.2 V, depending on the layer, so only the mean of many is a prediction. A state's shares are as the DFT code divides it among the atoms, and another division would give other shares.", "zero_of_the_shifts": "The blank only adds HfO₂ to HfO₂, which should shift nothing, yet its vacuum step lies 0.26 ± 0.05 V from that of the stack with no layer, for an unknown cause. So the zero of these shifts is unsure by about that much, and those from the blank were mostly more negative than the measured ones.", "threshold_shift_of_all_cells_V": {"mean": -1.679, "standard_error": 0.126, "cells": 123, "mean_from_the_stack_with_no_layer": -1.419}, "r2SCAN": {"vacuum_step_hafnia_less_silica_eV": 0.713, "slab_gap_eV": 3.565, "highest_filled_state_shares": {"Si": 0.0, "O": 0.95, "Hf": 0.05, "Cs": 0.0, "Ga": 0.0}, "lowest_empty_state_shares": {"Si": 0.21, "O": 0.68, "Hf": 0.01, "Cs": 0.08, "Ga": 0.02}, "threshold_shift_V": -2.795, "largest_force_left_eV_per_angstrom": 0.2, "dopants": {"Cs": {"effective_coordination_number": 5.87, "oxygen_bond_angstrom": 3.122, "share_of_its_oxygens_on_Si": 0.62, "share_of_its_oxygens_on_Hf": 0.38}, "Ga": {"effective_coordination_number": 3.63, "oxygen_bond_angstrom": 1.835, "share_of_its_oxygens_on_Si": 0.12, "share_of_its_oxygens_on_Hf": 0.88}}, "Si_O_Si_bridges": 46, "oxygens_on_one_Si": 4, "O_O_bonds": 0}, "structure_from_the_learned_potentials": {"cell_angstrom": [10.5, 10.5, 30.0], "elements": "Si Si Si O O Si O Si O O O O O Si O Si O Si O O O Si O O Si O O O O O Si Si Si O Si Si O Si O O O O Si O Si O O O O O Si Si O O O Si Si O O O Si O O Si O O O O O O O O Hf O O O Hf O O O O O O O O O O O Hf Hf O O O O Hf O Hf Hf Hf Hf Hf O O O O Hf O Hf O Hf Hf O O O O Hf O O Hf O Hf Hf Hf O O Hf Hf O Hf Hf O O O O Hf O O O O O O O O O O Cs Ga Cs O O Cs O O Cs Cs O Cs Ga", "tags": "10000010011110101010001000001111110011000001101000111111111011110110100012221221221222211111122111212121121212221121112221122111221221211122122111111111111111", "positions_angstrom": [[4.851, 6.402, 12.106], [4.351, 6.326, 8.892], [2.448, 8.462, 8.044], [2.838, 4.144, 6.204], [7.627, 9.33, 5.346], [5.653, 1.527, 7.793], [5.263, 0.675, 9.074], [7.677, 0.293, 6.04], [6.146, 0.677, 6.474], [1.045, 4.718, 12.789], [8.13, 7.517, 12.534], [4.366, 6.184, 10.546], [4.667, 10.369, 13.324], [7.079, 5.138, 6.146], [8.37, 9.025, 10.309], [1.261, 4.443, 6.453], [1.983, 3.225, 10.097], [0.442, 7.311, 6.394], [4.388, 9.349, 10.768], [1.574, 8.473, 6.66], [0.241, 3.421, 5.652], [9.214, 2.897, 5.969], [8.828, 5.099, 12.767], [8.537, 1.519, 5.31], [8.112, 7.9, 5.976], [5.745, 7.101, 8.734], [7.882, 7.853, 7.597], [10.353, 6.924, 7.845], [10.147, 4.216, 10.599], [9.214, 0.215, 12.211], [0.522, 7.113, 9.388], [8.191, 10.47, 10.995], [7.677, 6.117, 13.327], [1.51, 5.918, 9.885], [7.291, 6.694, 8.586], [4.309, 4.074, 6.882], [5.287, 7.917, 12.502], [8.601, 7.589, 10.989], [3.362, 9.729, 8.392], [4.557, 2.524, 7.194], [8.149, 4.062, 5.584], [8.451, 0.153, 7.458], [8.473, 1.536, 8.326], [10.16, 7.293, 10.747], [3.983, 10.448, 9.695], [7.405, 5.312, 7.738], [1.424, 8.444, 9.3], [3.285, 7.091, 7.958], [7.002, 2.208, 8.396], [9.685, 7.836, 5.542], [5.281, 9.556, 12.154], [10.083, 4.219, 12.256], [7.862, 6.48, 10.067], [1.13, 1.352, 11.9], [9.683, 2.75, 12.81], [10.317, 1.239, 12.9], [2.352, 2.2, 11.288], [8.637, 1.114, 9.903], [3.132, 3.13, 12.378], [4.376, 4.826, 8.317], [2.626, 4.443, 13.309], [6.232, 5.611, 12.633], [2.736, 4.193, 14.841], [0.994, 4.393, 9.671], [0.984, 4.418, 8.073], [3.238, 1.112, 10.51], [6.687, 10.359, 11.63], [9.368, 2.627, 7.566], [0.145, 0.636, 14.297], [7.318, 6.586, 5.412], [1.026, 5.926, 5.816], [5.529, 4.662, 5.956], [1.308, 9.857, 20.525], [3.785, 6.375, 22.868], [6.272, 1.128, 24.627], [3.785, 9.874, 22.87], [6.572, 2.874, 20.528], [6.314, 6.375, 22.67], [1.067, 6.371, 22.691], [5.186, 4.619, 21.077], [6.271, 4.626, 24.624], [3.472, 1.121, 24.688], [5.148, 1.123, 20.939], [8.712, 8.123, 24.69], [1.026, 4.621, 24.647], [6.272, 8.131, 24.62], [9.041, 2.868, 22.876], [7.92, 2.742, 18.955], [6.523, 9.848, 20.462], [3.854, 7.965, 19.305], [5.167, 8.12, 20.962], [10.39, 4.592, 20.973], [5.149, 2.998, 19.078], [6.314, 9.882, 22.666], [2.323, 6.372, 24.271], [10.338, 6.378, 19.092], [1.194, 6.371, 20.573], [9.137, 4.546, 19.123], [10.159, 1.12, 23.171], [9.1, 1.107, 19.482], [7.564, 9.873, 24.255], [2.729, 9.917, 18.964], [1.068, 9.873, 22.69], [7.934, 9.99, 18.918], [2.416, 4.627, 20.978], [2.323, 2.87, 24.27], [2.615, 6.242, 19.018], [10.156, 4.62, 23.173], [7.682, 8.096, 20.578], [7.564, 6.372, 24.258], [2.323, 9.872, 24.271], [9.041, 9.871, 22.874], [10.402, 8.153, 20.981], [2.378, 1.16, 20.761], [6.316, 2.871, 22.668], [1.246, 2.905, 20.577], [2.655, 3.001, 19.013], [7.66, 1.094, 20.888], [7.564, 2.869, 24.257], [3.472, 8.122, 24.687], [4.903, 4.624, 23.151], [3.835, 4.633, 19.572], [6.581, 6.365, 20.459], [1.069, 2.866, 22.688], [3.787, 2.873, 22.872], [9.158, 8.194, 19.109], [3.843, 1.288, 19.332], [9.192, 4.723, 17.078], [4.902, 8.126, 23.149], [4.904, 1.124, 23.151], [2.404, 8.096, 20.731], [1.028, 8.123, 24.648], [8.71, 4.619, 24.688], [9.118, 7.928, 17.052], [10.157, 8.122, 23.173], [7.683, 4.64, 20.636], [10.388, 1.117, 21.057], [10.43, 9.925, 19.034], [1.028, 1.124, 24.648], [8.714, 1.119, 24.689], [10.408, 2.798, 19.049], [9.042, 6.372, 22.878], [3.47, 4.624, 24.686], [3.959, 1.128, 17.199], [7.779, 6.316, 18.677], [1.144, 2.303, 16.394], [8.383, 6.298, 16.75], [1.415, 6.477, 16.393], [5.102, 6.269, 19.089], [3.788, 8.154, 17.174], [6.129, 2.945, 11.301], [3.571, 5.772, 12.902], [7.638, 6.281, 14.915], [1.996, 8.997, 13.082], [7.976, 9.713, 15.109], [5.187, 9.817, 18.928], [5.455, 3.364, 16.024], [3.973, 9.883, 17.304]]}, "structure_after_r2SCAN": {"cell_angstrom": [10.5, 10.5, 30.0], "elements": "Si Si Si O O Si O Si O O O O O Si O Si O Si O O O Si O O Si O O O O O Si Si Si O Si Si O Si O O O O Si O Si O O O O O Si Si O O O Si Si O O O Si O O Si O O O O O O O O Hf O O O Hf O O O O O O O O O O O Hf Hf O O O O Hf O Hf Hf Hf Hf Hf O O O O Hf O Hf O Hf Hf O O O O Hf O O Hf O Hf Hf Hf O O Hf Hf O Hf Hf O O O O Hf O O O O O O O O O O Cs Ga Cs O O Cs O O Cs Cs O Cs Ga", "tags": "10000010011110101010001000001111110011000001101000111111111011110110100012221221221222211111122111212121121212221121112221122111221221211122122111111111111111", "positions_angstrom": [[4.882, 6.301, 12.03], [4.351, 6.326, 8.892], [2.448, 8.462, 8.044], [2.838, 4.144, 6.204], [7.627, 9.33, 5.346], [5.653, 1.527, 7.793], [5.243, 0.68, 9.07], [7.677, 0.293, 6.04], [6.146, 0.677, 6.474], [1.104, 4.798, 12.815], [8.173, 7.512, 12.471], [4.308, 6.186, 10.512], [5.05, 10.357, 13.193], [7.079, 5.138, 6.146], [8.897, 9.052, 10.349], [1.261, 4.443, 6.453], [2.139, 3.185, 10.004], [0.442, 7.311, 6.394], [4.405, 9.26, 10.727], [1.574, 8.473, 6.66], [0.241, 3.421, 5.652], [9.214, 2.897, 5.969], [8.883, 5.104, 12.703], [8.537, 1.519, 5.31], [8.112, 7.9, 5.976], [5.745, 7.101, 8.734], [7.882, 7.853, 7.597], [10.353, 6.924, 7.845], [10.3, 4.135, 10.626], [9.01, 0.421, 12.284], [0.59, 7.039, 9.38], [8.314, 10.431, 10.932], [7.654, 6.08, 13.152], [1.647, 5.876, 9.821], [7.291, 6.694, 8.586], [4.309, 4.074, 6.882], [5.303, 7.811, 12.467], [8.767, 7.576, 10.974], [3.362, 9.729, 8.392], [4.557, 2.524, 7.194], [8.149, 4.062, 5.584], [8.451, 0.153, 7.458], [8.473, 1.536, 8.326], [10.252, 7.025, 10.756], [3.998, 10.407, 9.706], [7.405, 5.312, 7.738], [1.426, 8.412, 9.299], [3.285, 7.091, 7.958], [7.002, 2.208, 8.396], [9.685, 7.836, 5.542], [5.423, 9.405, 12.022], [10.173, 4.232, 12.279], [7.893, 6.585, 10.044], [0.978, 1.352, 11.637], [9.834, 2.796, 12.947], [10.343, 1.23, 12.831], [2.315, 2.14, 11.229], [8.709, 1.11, 9.869], [3.008, 3.004, 12.418], [4.376, 4.826, 8.317], [2.651, 4.386, 13.324], [6.306, 5.521, 12.348], [2.781, 4.164, 14.854], [1.11, 4.353, 9.665], [0.984, 4.418, 8.073], [3.265, 1.017, 10.594], [6.782, 10.033, 11.275], [9.368, 2.627, 7.566], [0.328, 0.519, 14.123], [7.318, 6.586, 5.412], [1.026, 5.926, 5.816], [5.529, 4.662, 5.956], [0.968, 9.837, 20.114], [3.389, 6.326, 22.431], [5.876, 1.08, 24.19], [3.389, 9.826, 22.433], [6.186, 2.824, 20.11], [5.918, 6.327, 22.233], [0.671, 6.322, 22.254], [4.795, 4.591, 20.637], [5.875, 4.578, 24.188], [3.076, 1.073, 24.251], [4.767, 1.034, 20.44], [8.316, 8.074, 24.254], [0.63, 4.573, 24.21], [5.876, 8.083, 24.183], [8.645, 2.82, 22.439], [7.515, 2.688, 18.516], [6.146, 9.774, 20.031], [3.481, 7.902, 18.853], [4.779, 8.064, 20.525], [10.002, 4.543, 20.542], [4.759, 2.989, 18.667], [5.918, 9.833, 22.229], [1.928, 6.324, 23.834], [9.941, 6.33, 18.702], [0.821, 6.336, 20.149], [8.76, 4.484, 18.749], [9.763, 1.071, 22.734], [8.721, 1.068, 19.085], [7.169, 9.825, 23.818], [2.446, 9.921, 18.586], [0.672, 9.825, 22.253], [7.587, 9.952, 18.491], [2.03, 4.596, 20.552], [1.927, 2.822, 23.834], [2.216, 6.2, 18.571], [9.76, 4.571, 22.736], [7.309, 8.033, 20.145], [7.168, 6.324, 23.821], [1.927, 9.824, 23.834], [8.645, 9.822, 22.437], [10.038, 8.127, 20.547], [2.002, 1.152, 20.349], [5.92, 2.823, 22.231], [0.856, 2.872, 20.169], [2.251, 2.984, 18.584], [7.278, 1.046, 20.467], [7.168, 2.821, 23.82], [3.076, 8.074, 24.25], [4.507, 4.576, 22.714], [3.436, 4.612, 19.144], [6.182, 6.31, 20.037], [0.673, 2.818, 22.252], [3.391, 2.825, 22.435], [8.827, 8.186, 18.744], [3.435, 1.322, 18.895], [8.89, 4.646, 16.702], [4.506, 8.078, 22.712], [4.508, 1.076, 22.714], [2.033, 8.058, 20.276], [0.632, 8.075, 24.211], [8.314, 4.571, 24.252], [8.828, 7.89, 16.702], [9.761, 8.074, 22.736], [7.292, 4.582, 20.229], [10.017, 1.073, 20.633], [10.093, 9.9, 18.618], [0.632, 1.075, 24.211], [8.318, 1.07, 24.252], [10.012, 2.743, 18.647], [8.646, 6.323, 22.442], [3.075, 4.575, 24.249], [3.714, 1.094, 16.804], [7.377, 6.212, 18.254], [0.794, 2.487, 16.081], [8.087, 6.253, 16.462], [0.998, 6.411, 16.004], [4.717, 6.221, 18.638], [3.323, 8.158, 16.681], [6.083, 2.546, 11.811], [3.684, 5.603, 12.861], [7.376, 6.213, 14.699], [2.418, 9.104, 13.711], [7.667, 9.919, 15.196], [4.932, 9.553, 18.416], [5.529, 3.391, 15.942], [3.715, 9.846, 16.953]]}, "run_times": ["melt and quench of 2 cells with the learned potential PET-MAD, 64 runs (158 atoms): 3,193 to 6,081 s each on 4 vCPUs (AMD EPYC).", "r²SCAN relaxation, 125 runs (158 atoms): 126 to 1,366 s each on 16 vCPUs (AMD EPYC, Intel Xeon).", "HSE06 single point, 4 runs (158 atoms): 643 to 978 s each on 16 vCPUs (AMD EPYC, Intel Xeon)."]}